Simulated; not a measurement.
{"material": "amorphous Ga₀.₆Y₀.₄O₁.₅ on GaN", "family": "amorphous insulators on GaN and silicon carbide", "design": {"channel": "GaN", "host": "Ga", "guest": "Y", "share": 0.4, "nitrogen": 0}, "what": "one periodic stack of amorphous Ga₀.₆Y₀.₄O₁.₅ and GaN(0001), with two interfaces", "formula": "Ga149Y19H18N120O81", "method": "Quenched from the melt with the learned potential PET-MAD, and partly relaxed in r²SCAN with the channel's inner planes held. The barriers use this stack's line-up, HSE06 edges for the channel, and dielectric-dependent PBE0 edges for the vibrating glass. The channel is two mirrored halves, whose backs are capped with hydrogen and face each other across a gap.", "check_against_measurements": {"summary": "Barriers for holes were compared with 18 photoemission values from three groups, mostly of simple oxides on GaN. A change of insulator within one group's values was 0.63 eV off, against 1.03 eV for predicting no change, but among the metal oxides alone it was hardly better than predicting no change. Barriers for electrons failed the same check (1.6 eV off, no better than no change), and oxynitrides, the interface's own dipole and the other properties are unchecked.", "properties": {"barrier for holes": {"bar": "missed, with an error in a change of 0.63 eV, where 0.5 was allowed and predicting no change gives 1.03", "least_change_taken_as_resolved": "0.65 eV"}}, "failed": {"barrier for electrons": "an error in a change of 1.63 eV, against a bar of 0.50 and 1.60 for predicting no change"}}, "known_limit": "Against 12 measured cases on GaN and SiC, ten of this method's conduction edges were within about 0.8 eV, as often high as low. MgO's was about 3 eV too low, and that of an oxide of Al and Ti 1.5 eV too high. So a change in the barrier for electrons between insulators was no better than predicting none.", "caveats": ["By our own rule, a cell is partly crystallised if its cations' strongest Bragg peak is over half a perfect crystal's. Glassy ones have 0.15 to 0.4 of it, and some lie between.", "The hybrid's gaps of these glasses can miss those of real films by about 2 eV either way. Silica's is 9.9 eV against a measured 8.9 (Afanas'ev and Stesmans, 2000), and MgO's barriers on GaN are 2.3 eV for holes and 0.1 for electrons, against a measured 1.2 and 2.8 (Supardan and colleagues, 2019)."], "against_photoemission": "This very pair wasn't compared. In the check's Ga₂O₃ on GaN, the insulator's conduction edge over the channel's valence edge is 0.38 eV below one group's measured value, and the barrier for holes is within 0.1 eV of one group's measured value. This design may miss by another amount.", "quench_ps": 13.8, "partly_crystallised": false, "strongest_bragg_peak_of_the_cations": 0.195, "barriers_ev": {"electrons": 1.031, "holes": 1.125}, "r2scan_gap_at_one_k_point_ev": 2.414, "largest_force_left_ev_angstrom": 0.036, "structure_from_learned_potential": {"lattice_angstrom": [[9.567, 5.524, 0.0], [-9.567, 5.524, 0.0], [0.0, 0.0, 46.558]], "sites_fractional": [["Ga", 0.9938, 0.499, 0.6033], ["Ga", 0.166, 0.8341, 0.6027], ["Ga", 0.9965, 0.0009, 0.6014], ["Ga", 0.1637, 0.335, 0.6032], ["Ga", 0.3285, 0.6639, 0.602], ["Ga", 0.3326, 0.1687, 0.6037], ["Ga", 0.4967, 0.5008, 0.6016], ["Ga", 0.6661, 0.8297, 0.6036], ["Ga", 0.4971, 0.9988, 0.602], ["Ga", 0.6638, 0.3335, 0.6002], ["Ga", 0.8242, 0.6593, 0.6017], ["Ga", 0.833, 0.1649, 0.6014], ["N", 0.1622, 0.6659, 0.5891], ["N", 0.3323, 0.0017, 0.5891], ["N", 0.166, 0.1688, 0.5895], ["N", 0.3289, 0.4985, 0.5884], ["N", 0.4978, 0.8319, 0.5898], ["N", 0.4966, 0.3333, 0.5884], ["N", 0.6635, 0.665, 0.5879], ["N", 0.8284, 0.9969, 0.5882], ["N", 0.664, 0.1638, 0.5884], ["N", 0.8317, 0.4994, 0.5879], ["N", 0.9949, 0.8298, 0.5897], ["N", 0.9979, 0.3343, 0.5889], ["Ga", 0.1659, 0.6666, 0.5471], ["Ga", 0.3334, 0.0006, 0.547], ["Ga", 0.1672, 0.1675, 0.5472], ["Ga", 0.3327, 0.4996, 0.5467], ["Ga", 0.5002, 0.8331, 0.5473], ["Ga", 0.4992, 0.3332, 0.5467], ["Ga", 0.6664, 0.6666, 0.5465], ["Ga", 0.8323, 0.9992, 0.5466], ["Ga", 0.6665, 0.1659, 0.5466], ["Ga", 0.8339, 0.5002, 0.5464], ["Ga", 0.9992, 0.8325, 0.5472], ["Ga", 0.0003, 0.3339, 0.547], ["N", 0.0, 0.5, 0.5331], ["N", 0.1667, 0.8333, 0.5331], ["N", 0.0, 0.0, 0.5331], ["N", 0.1667, 0.3333, 0.5331], ["N", 0.3333, 0.6667, 0.5331], ["N", 0.3333, 0.1667, 0.5331], ["N", 0.5, 0.5, 0.5331], ["N", 0.6667, 0.8333, 0.5331], ["N", 0.5, 0.0, 0.5331], ["N", 0.6667, 0.3333, 0.5331], ["N", 0.8333, 0.6667, 0.5331], ["N", 0.8333, 0.1667, 0.5331], ["Ga", 0.0, 0.5, 0.4911], ["Ga", 0.1667, 0.8333, 0.4911], ["Ga", 0.0, 0.0, 0.4911], ["Ga", 0.1667, 0.3333, 0.4911], ["Ga", 0.3333, 0.6667, 0.4911], ["Ga", 0.3333, 0.1667, 0.4911], ["Ga", 0.5, 0.5, 0.4911], ["Ga", 0.6667, 0.8333, 0.4911], ["Ga", 0.5, 0.0, 0.4911], ["Ga", 0.6667, 0.3333, 0.4911], ["Ga", 0.8333, 0.6667, 0.4911], ["Ga", 0.8333, 0.1667, 0.4911], ["N", 0.1667, 0.6667, 0.4773], ["N", 0.3333, 1.0, 0.4773], ["N", 0.1667, 0.1667, 0.4773], ["N", 0.3333, 0.5, 0.4773], ["N", 0.5, 0.8333, 0.4773], ["N", 0.5, 0.3333, 0.4773], ["N", 0.6667, 0.6667, 0.4773], ["N", 0.8333, 1.0, 0.4773], ["N", 0.6667, 0.1667, 0.4773], ["N", 0.8333, 0.5, 0.4773], ["N", 0.0, 0.8333, 0.4773], ["N", 1.0, 0.3333, 0.4773], ["Ga", 0.1667, 0.6667, 0.4353], ["Ga", 0.3333, 1.0, 0.4353], ["Ga", 0.1667, 0.1667, 0.4353], ["Ga", 0.3333, 0.5, 0.4353], ["Ga", 0.5, 0.8333, 0.4353], ["Ga", 0.5, 0.3333, 0.4353], ["Ga", 0.6667, 0.6667, 0.4353], ["Ga", 0.8333, 1.0, 0.4353], ["Ga", 0.6667, 0.1667, 0.4353], ["Ga", 0.8333, 0.5, 0.4353], ["Ga", 0.0, 0.8333, 0.4353], ["Ga", 1.0, 0.3333, 0.4353], ["N", 0.0, 0.5, 0.4215], ["N", 0.1667, 0.8333, 0.4215], ["N", 0.0, 0.0, 0.4215], ["N", 0.1667, 0.3333, 0.4215], ["N", 0.3333, 0.6667, 0.4215], ["N", 0.3333, 0.1667, 0.4215], ["N", 0.5, 0.5, 0.4215], ["N", 0.6667, 0.8333, 0.4215], ["N", 0.5, 0.0, 0.4215], ["N", 0.6667, 0.3333, 0.4215], ["N", 0.8333, 0.6667, 0.4215], ["N", 0.8333, 0.1667, 0.4215], ["Ga", 0.0, 0.5, 0.3795], ["Ga", 0.1667, 0.8333, 0.3795], ["Ga", 0.0, 0.0, 0.3795], ["Ga", 0.1667, 0.3333, 0.3795], ["Ga", 0.3333, 0.6667, 0.3795], ["Ga", 0.3333, 0.1667, 0.3795], ["Ga", 0.5, 0.5, 0.3795], ["Ga", 0.6667, 0.8333, 0.3795], ["Ga", 0.5, 0.0, 0.3795], ["Ga", 0.6667, 0.3333, 0.3795], ["Ga", 0.8333, 0.6667, 0.3795], ["Ga", 0.8333, 0.1667, 0.3795], ["N", 0.1667, 0.6667, 0.3658], ["N", 0.3333, 1.0, 0.3658], ["N", 0.1667, 0.1667, 0.3658], ["N", 0.3333, 0.5, 0.3658], ["N", 0.5, 0.8333, 0.3658], ["N", 0.5, 0.3333, 0.3658], ["N", 0.6667, 0.6667, 0.3658], ["N", 0.8333, 1.0, 0.3658], ["N", 0.6667, 0.1667, 0.3658], ["N", 0.8333, 0.5, 0.3658], ["N", 0.0, 0.8333, 0.3658], ["N", 1.0, 0.3333, 0.3658], ["H", 0.3333, 1.0, 0.3438], ["H", 0.1667, 0.1667, 0.3438], ["H", 0.3333, 0.5, 0.3438], ["H", 0.5, 0.8333, 0.3438], ["H", 0.6667, 0.6667, 0.3438], ["H", 0.6667, 0.1667, 0.3438], ["H", 0.8333, 0.5, 0.3438], ["H", 0.0, 0.8333, 0.3438], ["H", 1.0, 0.3333, 0.3438], ["Ga", 0.0024, 0.5056, 0.0004], ["Ga", 0.1691, 0.8349, 0.0023], ["Ga", 0.0046, 0.9999, 0.0014], ["Ga", 0.1792, 0.3359, 0.9966], ["Ga", 0.3356, 0.669, 0.9979], ["Ga", 0.3389, 0.1694, 0.0009], ["Ga", 0.5082, 0.5047, 0.9994], ["Ga", 0.6725, 0.8363, 0.0005], ["Ga", 0.5041, 0.0017, 0.003], ["Ga", 0.6719, 0.333, 0.9985], ["Ga", 0.8366, 0.6664, 0.0025], ["Ga", 0.8341, 0.1657, 0.9993], ["N", 0.1717, 0.6692, 0.0141], ["N", 0.3361, 0.0031, 0.015], ["N", 0.1714, 0.1698, 0.013], ["N", 0.3389, 0.5029, 0.0124], ["N", 0.5032, 0.8318, 0.0137], ["N", 0.5056, 0.3361, 0.0132], ["N", 0.6702, 0.6692, 0.0142], ["N", 0.8382, 0.0018, 0.0143], ["N", 0.6713, 0.1684, 0.0144], ["N", 0.8347, 0.4991, 0.0148], ["N", 0.0022, 0.8335, 0.0153], ["N", 0.0076, 0.3354, 0.0108], ["Ga", 0.1678, 0.6667, 0.0558], ["Ga", 0.3336, 0.0007, 0.0565], ["Ga", 0.1674, 0.1679, 0.0555], ["Ga", 0.3339, 0.5003, 0.0548], ["Ga", 0.4999, 0.832, 0.0556], ["Ga", 0.5015, 0.334, 0.0553], ["Ga", 0.6666, 0.6668, 0.056], ["Ga", 0.8336, 0.0002, 0.0559], ["Ga", 0.668, 0.1677, 0.0559], ["Ga", 0.8331, 0.4992, 0.0561], ["Ga", 0.0003, 0.8334, 0.0566], ["Ga", 0.0015, 0.3334, 0.0544], ["N", 0.0, 0.5, 0.0695], ["N", 0.1667, 0.8333, 0.0695], ["N", 0.0, 0.0, 0.0695], ["N", 0.1667, 0.3333, 0.0695], ["N", 0.3333, 0.6667, 0.0695], ["N", 0.3333, 0.1667, 0.0695], ["N", 0.5, 0.5, 0.0695], ["N", 0.6667, 0.8333, 0.0695], ["N", 0.5, 0.0, 0.0695], ["N", 0.6667, 0.3333, 0.0695], ["N", 0.8333, 0.6667, 0.0695], ["N", 0.8333, 0.1667, 0.0695], ["Ga", 0.0, 0.5, 0.1116], ["Ga", 0.1667, 0.8333, 0.1116], ["Ga", 0.0, 0.0, 0.1116], ["Ga", 0.1667, 0.3333, 0.1116], ["Ga", 0.3333, 0.6667, 0.1116], ["Ga", 0.3333, 0.1667, 0.1116], ["Ga", 0.5, 0.5, 0.1116], ["Ga", 0.6667, 0.8333, 0.1116], ["Ga", 0.5, 0.0, 0.1116], ["Ga", 0.6667, 0.3333, 0.1116], ["Ga", 0.8333, 0.6667, 0.1116], ["Ga", 0.8333, 0.1667, 0.1116], ["N", 0.1667, 0.6667, 0.1253], ["N", 0.3333, 1.0, 0.1253], ["N", 0.1667, 0.1667, 0.1253], ["N", 0.3333, 0.5, 0.1253], ["N", 0.5, 0.8333, 0.1253], ["N", 0.5, 0.3333, 0.1253], ["N", 0.6667, 0.6667, 0.1253], ["N", 0.8333, 1.0, 0.1253], ["N", 0.6667, 0.1667, 0.1253], ["N", 0.8333, 0.5, 0.1253], ["N", 0.0, 0.8333, 0.1253], ["N", 1.0, 0.3333, 0.1253], ["Ga", 0.1667, 0.6667, 0.1674], ["Ga", 0.3333, 1.0, 0.1674], ["Ga", 0.1667, 0.1667, 0.1674], ["Ga", 0.3333, 0.5, 0.1674], ["Ga", 0.5, 0.8333, 0.1674], ["Ga", 0.5, 0.3333, 0.1674], ["Ga", 0.6667, 0.6667, 0.1674], ["Ga", 0.8333, 1.0, 0.1674], ["Ga", 0.6667, 0.1667, 0.1674], ["Ga", 0.8333, 0.5, 0.1674], ["Ga", 0.0, 0.8333, 0.1674], ["Ga", 1.0, 0.3333, 0.1674], ["N", 0.0, 0.5, 0.1811], ["N", 0.1667, 0.8333, 0.1811], ["N", 0.0, 0.0, 0.1811], ["N", 0.1667, 0.3333, 0.1811], ["N", 0.3333, 0.6667, 0.1811], ["N", 0.3333, 0.1667, 0.1811], ["N", 0.5, 0.5, 0.1811], ["N", 0.6667, 0.8333, 0.1811], ["N", 0.5, 0.0, 0.1811], ["N", 0.6667, 0.3333, 0.1811], ["N", 0.8333, 0.6667, 0.1811], ["N", 0.8333, 0.1667, 0.1811], ["Ga", 0.0, 0.5, 0.2231], ["Ga", 0.1667, 0.8333, 0.2231], ["Ga", 0.0, 0.0, 0.2231], ["Ga", 0.1667, 0.3333, 0.2231], ["Ga", 0.3333, 0.6667, 0.2231], ["Ga", 0.3333, 0.1667, 0.2231], ["Ga", 0.5, 0.5, 0.2231], ["Ga", 0.6667, 0.8333, 0.2231], ["Ga", 0.5, 0.0, 0.2231], ["Ga", 0.6667, 0.3333, 0.2231], ["Ga", 0.8333, 0.6667, 0.2231], ["Ga", 0.8333, 0.1667, 0.2231], ["N", 0.1667, 0.6667, 0.2369], ["N", 0.3333, 1.0, 0.2369], ["N", 0.1667, 0.1667, 0.2369], ["N", 0.3333, 0.5, 0.2369], ["N", 0.5, 0.8333, 0.2369], ["N", 0.5, 0.3333, 0.2369], ["N", 0.6667, 0.6667, 0.2369], ["N", 0.8333, 1.0, 0.2369], ["N", 0.6667, 0.1667, 0.2369], ["N", 0.8333, 0.5, 0.2369], ["N", 0.0, 0.8333, 0.2369], ["N", 1.0, 0.3333, 0.2369], ["H", 0.3333, 1.0, 0.2588], ["H", 0.1667, 0.1667, 0.2588], ["H", 0.3333, 0.5, 0.2588], ["H", 0.5, 0.8333, 0.2588], ["H", 0.6667, 0.6667, 0.2588], ["H", 0.6667, 0.1667, 0.2588], ["H", 0.8333, 0.5, 0.2588], ["H", 0.0, 0.8333, 0.2588], ["H", 1.0, 0.3333, 0.2588], ["Y", 0.8057, 0.4698, 0.6745], ["O", 0.8174, 0.7709, 0.7985], ["Y", 0.4977, 0.8441, 0.9335], ["O", 0.1527, 0.5287, 0.6971], ["Y", 0.3245, 0.007, 0.6714], ["O", 0.3634, 0.141, 0.8391], ["O", 0.6164, 0.4773, 0.6879], ["O", 0.4785, 0.986, 0.9642], ["O", 0.6211, 0.0616, 0.9088], ["O", 0.7259, 0.9042, 0.8625], ["O", 0.747, 0.545, 0.9153], ["O", 0.9847, 0.0029, 0.6404], ["Ga", 0.1383, 0.7268, 0.8316], ["O", 0.3513, 0.1733, 0.9598], ["O", 0.3778, 0.1647, 0.71], ["Ga", 0.884, 0.6432, 0.7874], ["Y", 0.6359, 0.5696, 0.7324], ["Ga", 0.6128, 0.4344, 0.8882], ["O", 0.0825, 0.7976, 0.7998], ["Ga", 0.8371, 0.4749, 0.9403], ["O", 0.1701, 0.858, 0.6419], ["O", 0.7265, 0.5094, 0.8104], ["O", 0.8526, 0.6654, 0.7488], ["O", 0.8994, 0.1089, 0.9122], ["O", 0.0049, 0.6944, 0.6985], ["Ga", 0.2026, 0.7692, 0.8949], ["O", 0.9913, 0.5013, 0.6436], ["Ga", 0.6156, 0.3716, 0.7833], ["O", 0.6696, 0.6055, 0.8658], ["O", 0.4396, 0.3254, 0.905], ["O", 0.0875, 0.983, 0.6952], ["O", 0.1272, 0.9444, 0.7484], ["Ga", 0.2771, 0.2438, 0.8462], ["Ga", 0.7059, 0.8462, 0.7138], ["O", 0.3237, 0.6683, 0.9582], ["O", 0.3299, 0.8386, 0.6937], ["Ga", 0.1936, 0.1171, 0.7229], ["O", 0.9995, 0.3174, 0.773], ["O", 0.2248, 0.3534, 0.9558], ["O", 0.4654, 0.6719, 0.8505], ["Ga", 0.5076, 0.1902, 0.7394], ["O", 0.491, 0.508, 0.6407], ["O", 0.8286, 0.1616, 0.6414], ["O", 0.3442, 0.1791, 0.6435], ["Ga", 0.3375, 0.0049, 0.9483], ["O", 0.1675, 0.8693, 0.9631], ["O", 0.5296, 0.0154, 0.8384], ["Ga", 0.2078, 0.8622, 0.7682], ["O", 0.9711, 0.6137, 0.8509], ["O", 0.5314, 0.5061, 0.9593], ["O", 0.5377, 0.6688, 0.6948], ["Ga", 0.6686, 0.9743, 0.8319], ["O", 0.1941, 0.2685, 0.6966], ["Ga", 0.465, 0.0983, 0.8091], ["O", 0.2685, 0.5142, 0.7696], ["O", 0.816, 0.1231, 0.9608], ["Ga", 0.6015, 0.7312, 0.8768], ["O", 0.1524, 0.3474, 0.6438], ["Y", 0.4089, 0.751, 0.7751], ["Y", 0.5976, 0.6163, 0.8195], ["Ga", 0.1681, 0.6974, 0.7095], ["O", 0.0002, 0.983, 0.9617], ["O", 0.6933, 0.2439, 0.6894], ["O", 0.3841, 0.4213, 0.8295], ["O", 0.904, 0.3747, 0.9175], ["Y", 0.0265, 0.9626, 0.809], ["Y", 0.9502, 0.0991, 0.8693], ["O", 0.6803, 0.833, 0.9599], ["Ga", 0.6765, 0.1706, 0.6534], ["O", 0.2405, 0.6551, 0.8138], ["O", 0.6985, 0.3296, 0.9601], ["O", 0.0077, 0.5377, 0.9615], ["O", 0.8005, 0.7604, 0.6952], ["Ga", 0.7869, 0.1887, 0.925], ["O", 0.0426, 0.745, 0.9121], ["Ga", 0.8546, 0.9839, 0.9423], ["Y", 0.9946, 0.156, 0.6706], ["Y", 0.9782, 0.8262, 0.6616], ["O", 0.2394, 0.8509, 0.8598], ["O", 0.8308, 0.1578, 0.8366], ["O", 0.3463, 0.9293, 0.9133], ["Y", 0.4856, 0.8062, 0.6697], ["O", 0.8648, 0.9263, 0.7387], ["O", 0.5338, 0.5015, 0.776], ["Ga", 0.6434, 0.6423, 0.6635], ["O", 0.5583, 0.6927, 0.9141], ["Ga", 0.9705, 0.2163, 0.8061], ["O", 0.1777, 0.2189, 0.7511], ["O", 0.9491, 0.5201, 0.7921], ["Ga", 0.3855, 0.3438, 0.9415], ["O", 0.6782, 0.3278, 0.6391], ["O", 0.3756, 0.9353, 0.7866], ["O", 0.852, 0.829, 0.9191], ["Ga", 0.9968, 0.821, 0.9439], ["O", 0.0532, 0.3943, 0.8274], ["O", 0.6531, 0.7997, 0.6425], ["Y", 0.2516, 0.5084, 0.8539], ["O", 0.6064, 0.8368, 0.8025], ["O", 0.6445, 0.3772, 0.7433], ["Ga", 0.6857, 0.6643, 0.9382], ["Ga", 0.7291, 0.1368, 0.7154], ["O", 0.6534, 0.3174, 0.8685], ["O", 0.8812, 0.0315, 0.7947], ["Ga", 0.9589, 0.8252, 0.7257], ["Y", 0.1103, 0.3581, 0.7319], ["O", 0.6469, 0.2438, 0.8035], ["Y", 0.3908, 0.3471, 0.6726], ["O", 0.2252, 0.613, 0.8959], ["O", 0.1367, 0.1901, 0.8154], ["O", 0.8006, 0.6356, 0.6425], ["Y", 0.315, 0.3407, 0.7842], ["O", 0.1753, 0.2842, 0.8718], ["O", 0.5073, 0.009, 0.644], ["O", 0.8407, 0.669, 0.9625], ["O", 0.6021, 0.7659, 0.7487], ["O", 0.998, 0.9386, 0.8548], ["Ga", 0.1035, 0.4975, 0.7911], ["Ga", 0.7581, 0.8747, 0.7743], ["Y", 0.9027, 0.7359, 0.8774], ["Y", 0.1408, 0.4873, 0.9349], ["O", 0.5876, 0.0817, 0.7408], ["O", 0.3111, 0.6555, 0.6417], ["O", 0.6803, 0.9731, 0.6937], ["Y", 0.825, 0.3863, 0.8332], ["Ga", 0.1523, 0.509, 0.6576], ["O", 0.2114, 0.7194, 0.7486], ["Y", 0.4825, 0.0916, 0.8763], ["O", 0.4244, 0.2058, 0.7759], ["O", 0.9178, 0.2189, 0.7094]]}, "structure_after_r2scan": {"lattice_angstrom": [[9.567, 5.524, 0.0], [-9.567, 5.524, 0.0], [0.0, 0.0, 46.558]], "sites_fractional": [["Ga", 0.9933, 0.4984, 0.6033], ["Ga", 0.1651, 0.8338, 0.6031], ["Ga", 0.9958, 0.0, 0.6015], ["Ga", 0.1629, 0.3339, 0.6034], ["Ga", 0.3272, 0.6624, 0.6022], ["Ga", 0.332, 0.1683, 0.6038], ["Ga", 0.4962, 0.5, 0.6017], ["Ga", 0.6654, 0.8285, 0.6037], ["Ga", 0.4972, 0.9982, 0.602], ["Ga", 0.6636, 0.3325, 0.6005], ["Ga", 0.8235, 0.6585, 0.602], ["Ga", 0.8332, 0.1641, 0.6018], ["N", 0.1616, 0.6658, 0.5891], ["N", 0.3322, 0.0012, 0.5893], ["N", 0.1654, 0.1682, 0.5895], ["N", 0.3282, 0.4975, 0.5885], ["N", 0.4969, 0.8307, 0.5899], ["N", 0.4967, 0.3327, 0.5885], ["N", 0.6632, 0.6642, 0.5879], ["N", 0.8277, 0.9961, 0.5882], ["N", 0.6643, 0.1632, 0.5885], ["N", 0.8309, 0.4986, 0.588], ["N", 0.9944, 0.8291, 0.5897], ["N", 0.9974, 0.3337, 0.5889], ["Ga", 0.1658, 0.6666, 0.5472], ["Ga", 0.3333, 0.0005, 0.5472], ["Ga", 0.1671, 0.1676, 0.5473], ["Ga", 0.3324, 0.4994, 0.5468], ["Ga", 0.5, 0.833, 0.5474], ["Ga", 0.4992, 0.3332, 0.5468], ["Ga", 0.6664, 0.6666, 0.5466], ["Ga", 0.8321, 0.9991, 0.5468], ["Ga", 0.6665, 0.1659, 0.5467], ["Ga", 0.8338, 0.5003, 0.5465], ["Ga", 0.9992, 0.8324, 0.5473], ["Ga", 0.0001, 0.3338, 0.5471], ["N", 0.0, 0.5, 0.5331], ["N", 0.1667, 0.8333, 0.5331], ["N", 0.0, 0.0, 0.5331], ["N", 0.1667, 0.3333, 0.5331], ["N", 0.3333, 0.6667, 0.5331], ["N", 0.3333, 0.1667, 0.5331], ["N", 0.5, 0.5, 0.5331], ["N", 0.6667, 0.8333, 0.5331], ["N", 0.5, 0.0, 0.5331], ["N", 0.6667, 0.3333, 0.5331], ["N", 0.8333, 0.6667, 0.5331], ["N", 0.8333, 0.1667, 0.5331], ["Ga", 0.0, 0.5, 0.4911], ["Ga", 0.1667, 0.8333, 0.4911], ["Ga", 0.0, 0.0, 0.4911], ["Ga", 0.1667, 0.3333, 0.4911], ["Ga", 0.3333, 0.6667, 0.4911], ["Ga", 0.3333, 0.1667, 0.4911], ["Ga", 0.5, 0.5, 0.4911], ["Ga", 0.6667, 0.8333, 0.4911], ["Ga", 0.5, 0.0, 0.4911], ["Ga", 0.6667, 0.3333, 0.4911], ["Ga", 0.8333, 0.6667, 0.4911], ["Ga", 0.8333, 0.1667, 0.4911], ["N", 0.1667, 0.6667, 0.4773], ["N", 0.3333, 1.0, 0.4773], ["N", 0.1667, 0.1667, 0.4773], ["N", 0.3333, 0.5, 0.4773], ["N", 0.5, 0.8333, 0.4773], ["N", 0.5, 0.3333, 0.4773], ["N", 0.6667, 0.6667, 0.4773], ["N", 0.8333, 1.0, 0.4773], ["N", 0.6667, 0.1667, 0.4773], ["N", 0.8333, 0.5, 0.4773], ["N", 0.0, 0.8333, 0.4773], ["N", 1.0, 0.3333, 0.4773], ["Ga", 0.1667, 0.6667, 0.4353], ["Ga", 0.3333, 1.0, 0.4353], ["Ga", 0.1667, 0.1667, 0.4353], ["Ga", 0.3333, 0.5, 0.4353], ["Ga", 0.5, 0.8333, 0.4353], ["Ga", 0.5, 0.3333, 0.4353], ["Ga", 0.6667, 0.6667, 0.4353], ["Ga", 0.8333, 1.0, 0.4353], ["Ga", 0.6667, 0.1667, 0.4353], ["Ga", 0.8333, 0.5, 0.4353], ["Ga", 0.0, 0.8333, 0.4353], ["Ga", 1.0, 0.3333, 0.4353], ["N", 0.0, 0.5, 0.4215], ["N", 0.1667, 0.8333, 0.4215], ["N", 0.0, 0.0, 0.4215], ["N", 0.1667, 0.3333, 0.4215], ["N", 0.3333, 0.6667, 0.4215], ["N", 0.3333, 0.1667, 0.4215], ["N", 0.5, 0.5, 0.4215], ["N", 0.6667, 0.8333, 0.4215], ["N", 0.5, 0.0, 0.4215], ["N", 0.6667, 0.3333, 0.4215], ["N", 0.8333, 0.6667, 0.4215], ["N", 0.8333, 0.1667, 0.4215], ["Ga", 0.0, 0.5, 0.3795], ["Ga", 0.1667, 0.8333, 0.3795], ["Ga", 0.0, 0.0, 0.3795], ["Ga", 0.1667, 0.3333, 0.3795], ["Ga", 0.3333, 0.6667, 0.3795], ["Ga", 0.3333, 0.1667, 0.3795], ["Ga", 0.5, 0.5, 0.3795], ["Ga", 0.6667, 0.8333, 0.3795], ["Ga", 0.5, 0.0, 0.3795], ["Ga", 0.6667, 0.3333, 0.3795], ["Ga", 0.8333, 0.6667, 0.3795], ["Ga", 0.8333, 0.1667, 0.3795], ["N", 0.1667, 0.6667, 0.3658], ["N", 0.3333, 1.0, 0.3658], ["N", 0.1667, 0.1667, 0.3658], ["N", 0.3333, 0.5, 0.3658], ["N", 0.5, 0.8333, 0.3658], ["N", 0.5, 0.3333, 0.3658], ["N", 0.6667, 0.6667, 0.3658], ["N", 0.8333, 1.0, 0.3658], ["N", 0.6667, 0.1667, 0.3658], ["N", 0.8333, 0.5, 0.3658], ["N", 0.0, 0.8333, 0.3658], ["N", 1.0, 0.3333, 0.3658], ["H", 0.3333, 1.0, 0.3438], ["H", 0.1667, 0.1667, 0.3438], ["H", 0.3333, 0.5, 0.3438], ["H", 0.5, 0.8333, 0.3438], ["H", 0.6667, 0.6667, 0.3438], ["H", 0.6667, 0.1667, 0.3438], ["H", 0.8333, 0.5, 0.3438], ["H", 0.0, 0.8333, 0.3438], ["H", 1.0, 0.3333, 0.3438], ["Ga", 0.0015, 0.506, 0.0004], ["Ga", 0.1684, 0.8354, 0.0021], ["Ga", 0.0039, 0.0003, 0.0013], ["Ga", 0.178, 0.336, 0.9968], ["Ga", 0.3347, 0.6689, 0.9979], ["Ga", 0.3383, 0.1694, 0.0007], ["Ga", 0.5073, 0.5047, 0.9995], ["Ga", 0.6718, 0.8366, 0.0004], ["Ga", 0.5033, 0.0018, 0.0027], ["Ga", 0.6715, 0.3333, 0.9984], ["Ga", 0.8357, 0.6666, 0.0024], ["Ga", 0.8334, 0.1658, 0.9993], ["N", 0.1711, 0.6699, 0.0141], ["N", 0.3355, 0.0034, 0.0149], ["N", 0.1711, 0.1698, 0.013], ["N", 0.3384, 0.5031, 0.0126], ["N", 0.5027, 0.8322, 0.0136], ["N", 0.505, 0.3362, 0.0131], ["N", 0.6696, 0.6695, 0.0142], ["N", 0.8377, 0.002, 0.0143], ["N", 0.6706, 0.1685, 0.0144], ["N", 0.8342, 0.4997, 0.0148], ["N", 0.0018, 0.8339, 0.0152], ["N", 0.0069, 0.3358, 0.0109], ["Ga", 0.1677, 0.667, 0.0557], ["Ga", 0.3335, 0.0008, 0.0564], ["Ga", 0.1674, 0.1679, 0.0554], ["Ga", 0.3338, 0.5005, 0.0548], ["Ga", 0.4999, 0.8322, 0.0556], ["Ga", 0.5014, 0.3341, 0.0552], ["Ga", 0.6665, 0.6669, 0.0559], ["Ga", 0.8335, 0.0002, 0.0558], ["Ga", 0.6677, 0.1677, 0.0558], ["Ga", 0.8331, 0.4993, 0.056], ["Ga", 0.0001, 0.8334, 0.0565], ["Ga", 0.0015, 0.3335, 0.0544], ["N", 0.0, 0.5, 0.0695], ["N", 0.1667, 0.8333, 0.0695], ["N", 0.0, 0.0, 0.0695], ["N", 0.1667, 0.3333, 0.0695], ["N", 0.3333, 0.6667, 0.0695], ["N", 0.3333, 0.1667, 0.0695], ["N", 0.5, 0.5, 0.0695], ["N", 0.6667, 0.8333, 0.0695], ["N", 0.5, 0.0, 0.0695], ["N", 0.6667, 0.3333, 0.0695], ["N", 0.8333, 0.6667, 0.0695], ["N", 0.8333, 0.1667, 0.0695], ["Ga", 0.0, 0.5, 0.1116], ["Ga", 0.1667, 0.8333, 0.1116], ["Ga", 0.0, 0.0, 0.1116], ["Ga", 0.1667, 0.3333, 0.1116], ["Ga", 0.3333, 0.6667, 0.1116], ["Ga", 0.3333, 0.1667, 0.1116], ["Ga", 0.5, 0.5, 0.1116], ["Ga", 0.6667, 0.8333, 0.1116], ["Ga", 0.5, 0.0, 0.1116], ["Ga", 0.6667, 0.3333, 0.1116], ["Ga", 0.8333, 0.6667, 0.1116], ["Ga", 0.8333, 0.1667, 0.1116], ["N", 0.1667, 0.6667, 0.1253], ["N", 0.3333, 1.0, 0.1253], ["N", 0.1667, 0.1667, 0.1253], ["N", 0.3333, 0.5, 0.1253], ["N", 0.5, 0.8333, 0.1253], ["N", 0.5, 0.3333, 0.1253], ["N", 0.6667, 0.6667, 0.1253], ["N", 0.8333, 1.0, 0.1253], ["N", 0.6667, 0.1667, 0.1253], ["N", 0.8333, 0.5, 0.1253], ["N", 0.0, 0.8333, 0.1253], ["N", 1.0, 0.3333, 0.1253], ["Ga", 0.1667, 0.6667, 0.1674], ["Ga", 0.3333, 1.0, 0.1674], ["Ga", 0.1667, 0.1667, 0.1674], ["Ga", 0.3333, 0.5, 0.1674], ["Ga", 0.5, 0.8333, 0.1674], ["Ga", 0.5, 0.3333, 0.1674], ["Ga", 0.6667, 0.6667, 0.1674], ["Ga", 0.8333, 1.0, 0.1674], ["Ga", 0.6667, 0.1667, 0.1674], ["Ga", 0.8333, 0.5, 0.1674], ["Ga", 0.0, 0.8333, 0.1674], ["Ga", 1.0, 0.3333, 0.1674], ["N", 0.0, 0.5, 0.1811], ["N", 0.1667, 0.8333, 0.1811], ["N", 0.0, 0.0, 0.1811], ["N", 0.1667, 0.3333, 0.1811], ["N", 0.3333, 0.6667, 0.1811], ["N", 0.3333, 0.1667, 0.1811], ["N", 0.5, 0.5, 0.1811], ["N", 0.6667, 0.8333, 0.1811], ["N", 0.5, 0.0, 0.1811], ["N", 0.6667, 0.3333, 0.1811], ["N", 0.8333, 0.6667, 0.1811], ["N", 0.8333, 0.1667, 0.1811], ["Ga", 0.0, 0.5, 0.2231], ["Ga", 0.1667, 0.8333, 0.2231], ["Ga", 0.0, 0.0, 0.2231], ["Ga", 0.1667, 0.3333, 0.2231], ["Ga", 0.3333, 0.6667, 0.2231], ["Ga", 0.3333, 0.1667, 0.2231], ["Ga", 0.5, 0.5, 0.2231], ["Ga", 0.6667, 0.8333, 0.2231], ["Ga", 0.5, 0.0, 0.2231], ["Ga", 0.6667, 0.3333, 0.2231], ["Ga", 0.8333, 0.6667, 0.2231], ["Ga", 0.8333, 0.1667, 0.2231], ["N", 0.1667, 0.6667, 0.2369], ["N", 0.3333, 1.0, 0.2369], ["N", 0.1667, 0.1667, 0.2369], ["N", 0.3333, 0.5, 0.2369], ["N", 0.5, 0.8333, 0.2369], ["N", 0.5, 0.3333, 0.2369], ["N", 0.6667, 0.6667, 0.2369], ["N", 0.8333, 1.0, 0.2369], ["N", 0.6667, 0.1667, 0.2369], ["N", 0.8333, 0.5, 0.2369], ["N", 0.0, 0.8333, 0.2369], ["N", 1.0, 0.3333, 0.2369], ["H", 0.3333, 1.0, 0.2588], ["H", 0.1667, 0.1667, 0.2588], ["H", 0.3333, 0.5, 0.2588], ["H", 0.5, 0.8333, 0.2588], ["H", 0.6667, 0.6667, 0.2588], ["H", 0.6667, 0.1667, 0.2588], ["H", 0.8333, 0.5, 0.2588], ["H", 0.0, 0.8333, 0.2588], ["H", 1.0, 0.3333, 0.2588], ["Y", 0.8047, 0.4677, 0.6746], ["O", 0.8103, 0.7644, 0.7987], ["Y", 0.4947, 0.8431, 0.9334], ["O", 0.1425, 0.5234, 0.6971], ["Y", 0.3305, 0.0074, 0.6707], ["O", 0.3582, 0.1373, 0.8397], ["O", 0.6151, 0.4733, 0.6879], ["O", 0.4756, 0.985, 0.9641], ["O", 0.6173, 0.0595, 0.909], ["O", 0.7211, 0.8995, 0.8622], ["O", 0.7431, 0.5433, 0.9153], ["O", 0.9845, 0.0013, 0.6403], ["Ga", 0.1314, 0.7229, 0.8315], ["O", 0.3496, 0.1734, 0.9596], ["O", 0.3703, 0.1549, 0.7099], ["Ga", 0.8767, 0.6371, 0.7875], ["Y", 0.63, 0.5624, 0.7326], ["Ga", 0.608, 0.4319, 0.8882], ["O", 0.0762, 0.7941, 0.7996], ["Ga", 0.8349, 0.4743, 0.94], ["O", 0.1696, 0.8593, 0.6422], ["O", 0.7195, 0.5034, 0.8106], ["O", 0.8461, 0.6596, 0.7488], ["O", 0.8951, 0.107, 0.912], ["O", 0.0035, 0.6973, 0.6987], ["Ga", 0.1976, 0.7674, 0.8947], ["O", 0.9894, 0.5001, 0.6435], ["Ga", 0.6072, 0.3652, 0.7836], ["O", 0.6643, 0.6017, 0.8659], ["O", 0.4341, 0.3287, 0.9049], ["O", 0.0677, 0.9865, 0.6958], ["O", 0.1225, 0.9379, 0.7472], ["Ga", 0.2711, 0.2397, 0.8464], ["Ga", 0.6967, 0.8389, 0.7146], ["O", 0.3219, 0.6676, 0.9583], ["O", 0.3264, 0.8346, 0.6931], ["Ga", 0.1883, 0.1128, 0.723], ["O", 0.9918, 0.311, 0.7732], ["O", 0.2219, 0.3532, 0.9561], ["O", 0.459, 0.6662, 0.8508], ["Ga", 0.5, 0.1825, 0.7398], ["O", 0.4908, 0.5054, 0.6407], ["O", 0.8295, 0.1586, 0.6416], ["O", 0.342, 0.1781, 0.6435], ["Ga", 0.3352, 0.0045, 0.948], ["O", 0.1652, 0.8693, 0.963], ["O", 0.5235, 0.0094, 0.8383], ["Ga", 0.2013, 0.857, 0.7681], ["O", 0.9641, 0.61, 0.8509], ["O", 0.5284, 0.5063, 0.9594], ["O", 0.5301, 0.6611, 0.6945], ["Ga", 0.6643, 0.9703, 0.8316], ["O", 0.1961, 0.2725, 0.6972], ["Ga", 0.4576, 0.092, 0.8093], ["O", 0.2614, 0.5082, 0.7703], ["O", 0.8144, 0.1233, 0.9609], ["Ga", 0.5967, 0.7274, 0.8768], ["O", 0.1511, 0.3444, 0.6439], ["Y", 0.4009, 0.7449, 0.7755], ["Y", 0.5895, 0.6097, 0.8195], ["Ga", 0.1647, 0.6955, 0.7093], ["O", 0.997, 0.9824, 0.9617], ["O", 0.6937, 0.2414, 0.6896], ["O", 0.3766, 0.4164, 0.8294], ["O", 0.901, 0.3734, 0.9173], ["Y", 0.0179, 0.9564, 0.8094], ["Y", 0.9445, 0.0948, 0.8691], ["O", 0.6778, 0.8328, 0.9599], ["Ga", 0.6781, 0.1683, 0.6537], ["O", 0.2331, 0.6504, 0.8141], ["O", 0.6969, 0.3298, 0.9601], ["O", 0.0051, 0.5358, 0.9615], ["O", 0.7933, 0.7564, 0.6954], ["Ga", 0.7841, 0.1873, 0.9249], ["O", 0.0382, 0.743, 0.9122], ["Ga", 0.8516, 0.9831, 0.9421], ["Y", 0.9958, 0.1511, 0.6716], ["Y", 0.9768, 0.8259, 0.6622], ["O", 0.2335, 0.8472, 0.8596], ["O", 0.8234, 0.1553, 0.8372], ["O", 0.342, 0.928, 0.913], ["Y", 0.4821, 0.8009, 0.6697], ["O", 0.8547, 0.9192, 0.7399], ["O", 0.5258, 0.4928, 0.7762], ["Ga", 0.6421, 0.6404, 0.6638], ["O", 0.5551, 0.6916, 0.9142], ["Ga", 0.9619, 0.2109, 0.8065], ["O", 0.17, 0.2127, 0.7512], ["O", 0.9435, 0.5157, 0.7924], ["Ga", 0.3825, 0.3441, 0.9415], ["O", 0.6783, 0.3248, 0.6393], ["O", 0.3686, 0.9296, 0.7865], ["O", 0.8492, 0.8286, 0.9191], ["Ga", 0.9939, 0.8209, 0.9438], ["O", 0.0479, 0.389, 0.8276], ["O", 0.6508, 0.7973, 0.6426], ["Y", 0.2455, 0.5048, 0.8542], ["O", 0.5977, 0.8292, 0.8027], ["O", 0.6369, 0.3697, 0.7437], ["Ga", 0.6831, 0.6638, 0.9381], ["Ga", 0.7255, 0.1317, 0.7157], ["O", 0.6481, 0.3135, 0.869], ["O", 0.8691, 0.0237, 0.7963], ["Ga", 0.9507, 0.822, 0.726], ["Y", 0.1041, 0.3541, 0.7323], ["O", 0.6392, 0.2385, 0.8039], ["Y", 0.3893, 0.3464, 0.6728], ["O", 0.2217, 0.6119, 0.8961], ["O", 0.1291, 0.1835, 0.8159], ["O", 0.8004, 0.6354, 0.6426], ["Y", 0.3062, 0.3342, 0.7845], ["O", 0.1693, 0.2799, 0.872], ["O", 0.5077, 0.0073, 0.644], ["O", 0.8385, 0.6691, 0.9626], ["O", 0.5927, 0.7557, 0.7491], ["O", 0.9923, 0.9336, 0.8549], ["Ga", 0.0967, 0.4913, 0.7915], ["Ga", 0.7485, 0.8668, 0.775], ["Y", 0.8968, 0.7319, 0.8774], ["Y", 0.1392, 0.4868, 0.935], ["O", 0.5835, 0.0773, 0.741], ["O", 0.3076, 0.6514, 0.6418], ["O", 0.6717, 0.9663, 0.6945], ["Y", 0.8177, 0.3816, 0.8334], ["Ga", 0.1487, 0.5049, 0.6577], ["O", 0.2066, 0.7151, 0.7484], ["Y", 0.479, 0.0878, 0.8761], ["O", 0.4153, 0.1972, 0.776], ["O", 0.9138, 0.2105, 0.7099]]}, "definitions": "The barrier for holes is the channel's valence edge less the insulator's, and that for electrons is the insulator's conduction edge less the channel's. By our own rule, the glass's valence edge passes over one filled level for every 20 anions, which in oxides usually puts it 0.2 to 0.7 eV under the highest, and with nitrogen can put it further. Its conduction edge passes over up to as many empty levels that are spread over fewer than ten atoms.", "run_times": ["r²SCAN and HSE06 on the channel's crystal (4 atoms): 11 s on 16 vCPUs (Intel Xeon).", "melt, quench and vibrations of the glass with PET-MAD, 6 runs (110 atoms): 1,584 to 2,793 s each on 4 vCPUs (AMD EPYC).", "r²SCAN relaxation of the glass in the DFT code, 6 runs (110 atoms): 148 to 642 s each on 16 vCPUs (AMD EPYC).", "levels of the glass in the DFT code, once with HSE06 and twice with dielectric-dependent PBE0, 6 runs (110 atoms): 291 to 576 s each on 16 vCPUs (AMD EPYC).", "melt and quench of the insulator on the channel with PET-MAD, 10 runs (297 atoms): 1,192 to 2,265 s each on 16 vCPUs (AMD EPYC, Intel Xeon).", "r²SCAN relaxation of the stack in the DFT code, 10 runs (387 atoms): 355 to 868 s each on 16 vCPUs (AMD EPYC)."]}